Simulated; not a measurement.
{"material": "amorphous SiO₂/largely crystalline HfO₂ with an oxide layer of 75% Li and 25% Na", "family": "dipole layers between amorphous silica and largely crystalline hafnia", "design": {"dopant": "Li", "codopant": "Na", "share": 25}, "added_cations_1e14_per_cm2": {"Li": 5.44, "Na": 1.81}, "method": "Learned potentials made this structure. NEP89 quenched the two films, and PET-MAD relaxed them, and then, with every mass set to 25 u, melted the middle of the stack at 5000 K, held it at 3200 K for 4.5 ps, cooled it to 1400 K in 9 ps and then to 100 K, and relaxed it. r²SCAN at 500 eV (PAW, Γ point, dipole correction) then relaxed it for up to 12 steps, towards 0.12 eV/Å. Atoms tagged 0 stayed where the potentials put them, and those tagged 2 moved as one body. The undoped stacks' and crystalline oxides' values were calculated beforehand in the DFT code, with the same PAW files. A threshold shift is the vacuum step of a blank, which is the same stack with a layer of HfO₂, less this stack's.", "check_against_measurements": "This method missed its check: for six elements, differences between mean shifts were 0.32 V off, where 0.25 was allowed and predicting no change gives 0.44. That supports a large change's direction, and not its size. The other quantities are unchecked. No measured shift was compared for Li. No measured shift was compared for Na.", "limits": "There is no silicon channel, gate metal or fixed charge, and the layer was put at the interface by hand. The potentials have no explicit long-range electrostatics. PET-MAD's energies favour large dipoles more than r²SCAN's do, so it probably exaggerates differences between layers. The slab's free faces can set its gap. The melt's height is fixed by an assumed volume for each oxide, which the added thickness mostly repeats.", "note": "This is one small glass. Its step scatters from glass to glass by 0.6 to 1.2 V, depending on the layer, so only the mean of many is a prediction. A state's shares are as the DFT code divides it among the atoms, and another division would give other shares.", "zero_of_the_shifts": "The blank only adds HfO₂ to HfO₂, which should shift nothing, yet its vacuum step lies 0.26 ± 0.05 V from that of the stack with no layer, for an unknown cause. So the zero of these shifts is unsure by about that much, and those from the blank were mostly more negative than the measured ones.", "threshold_shift_of_all_cells_V": {"mean": -1.028, "standard_error": 0.078, "cells": 127, "mean_from_the_stack_with_no_layer": -0.762}, "r2SCAN": {"vacuum_step_hafnia_less_silica_eV": -0.546, "slab_gap_eV": 4.405, "highest_filled_state_shares": {"O": 0.96, "Si": 0.0, "Hf": 0.04, "Li": 0.0, "Na": 0.0}, "lowest_empty_state_shares": {"O": 0.39, "Si": 0.0, "Hf": 0.6, "Li": 0.0, "Na": 0.0}, "threshold_shift_V": -0.979, "largest_force_left_eV_per_angstrom": 0.109, "dopants": {"Li": {"effective_coordination_number": 2.96, "oxygen_bond_angstrom": 1.954, "share_of_its_oxygens_on_Si": 0.44, "share_of_its_oxygens_on_Hf": 0.62}, "Na": {"effective_coordination_number": 3.76, "oxygen_bond_angstrom": 2.348, "share_of_its_oxygens_on_Si": 0.88, "share_of_its_oxygens_on_Hf": 0.62}}, "Si_O_Si_bridges": 41, "oxygens_on_one_Si": 14, "O_O_bonds": 0}, "structure_from_the_learned_potentials": {"cell_angstrom": [10.5, 10.5, 28.0], "elements": "O Si Si O O O Si O O O O Si O Si Si O Si Si O O O Si Si O O O O O O O O O Si O O O Si Si O O O Si O O O O Si O Si O Si O O O O Si O O Si Si O O Si Si O O Si O Si O O O Hf O O Hf O O Hf O O O Hf Hf Hf O O Hf O O Hf O O Hf O O O Hf O O O O O O Hf Hf O O O O O O O O O O O Hf Hf O O O O O O Hf Hf O O Hf O O Hf Hf Hf O O O O Hf O Hf Hf Hf Li Na Li O O Li Na O Li O Li Li", "tags": "110111100111101011111011101101111001010000000011000001100111110010010000122122112221122122111222111111122111211212221221112122122211222221111221111111111111", "positions_angstrom": [[1.608, 2.613, 9.808], [1.836, 9.148, 9.554], [0.545, 3.571, 9.018], [10.439, 1.976, 14.056], [10.164, 4.297, 10.188], [9.31, 10.365, 12.821], [3.061, 0.73, 12.954], [4.433, 6.752, 5.431], [5.133, 9.379, 5.927], [7.542, 8.216, 12.46], [4.842, 5.396, 9.666], [8.748, 5.02, 10.692], [9.867, 7.816, 13.146], [8.955, 9.348, 7.068], [4.273, 9.094, 11.021], [5.259, 4.156, 5.487], [4.048, 3.856, 15.596], [8.99, 8.893, 12.197], [1.904, 5.945, 12.21], [5.137, 1.77, 10.168], [4.086, 1.971, 12.846], [8.358, 6.497, 8.321], [2.423, 6.931, 11.113], [5.39, 0.872, 14.795], [1.752, 1.206, 12.057], [4.256, 7.725, 7.868], [8.803, 6.445, 9.868], [8.728, 5.174, 12.274], [6.817, 6.023, 8.245], [3.962, 7.535, 11.39], [2.626, 3.619, 14.877], [5.723, 9.621, 10.568], [5.894, 0.48, 9.644], [9.848, 2.943, 8.044], [9.446, 10.3, 8.282], [5.193, 3.6, 14.47], [4.066, 5.213, 5.865], [0.972, 1.32, 10.664], [5.896, 3.523, 7.897], [5.955, 1.586, 5.972], [10.474, 4.151, 5.754], [6.244, 3.152, 6.351], [1.408, 8.662, 8.105], [2.59, 8.597, 5.864], [10.284, 9.016, 6.142], [8.441, 7.936, 7.641], [5.499, 2.141, 13.736], [9.856, 1.385, 10.553], [6.064, 0.06, 6.585], [7.864, 3.404, 6.165], [1.165, 8.214, 6.571], [2.559, 4.74, 5.417], [1.379, 4.453, 7.921], [7.506, 0.784, 9.771], [1.246, 0.111, 9.679], [1.242, 4.994, 6.369], [0.971, 6.608, 6.4], [2.538, 6.403, 9.544], [9.588, 0.624, 14.231], [9.006, 0.165, 9.809], [9.177, 9.258, 10.611], [7.317, 4.258, 10.078], [9.262, 3.897, 6.829], [3.867, 6.323, 8.658], [3.417, 9.408, 9.676], [5.434, 0.229, 8.085], [4.122, 8.143, 6.27], [1.432, 8.236, 10.851], [6.134, 4.733, 8.959], [9.126, 5.378, 7.471], [7.634, 10.082, 6.428], [3.843, 5.244, 7.464], [3.565, 0.595, 16.29], [5.533, 7.785, 20.766], [5.532, 0.008, 20.572], [6.919, 10.257, 15.933], [9.032, 7.784, 20.764], [7.284, 5.299, 22.527], [0.34, 5.83, 16.993], [8.284, 9.688, 17.319], [9.035, 0.008, 20.573], [0.282, 2.858, 22.577], [9.032, 4.006, 22.154], [9.059, 2.92, 18.428], [8.065, 7.167, 14.089], [3.782, 5.299, 22.528], [9.031, 2.534, 20.764], [0.726, 3.031, 15.555], [3.782, 8.107, 22.579], [7.282, 2.857, 22.583], [9.973, 8.916, 16.643], [1.267, 7.627, 16.561], [2.701, 0.282, 14.46], [9.034, 9.255, 22.156], [0.283, 8.107, 22.579], [0.283, 0.05, 22.53], [4.281, 5.25, 16.379], [2.206, 2.732, 18.51], [9.166, 4.875, 17.822], [6.505, 4.017, 17.652], [9.132, 7.048, 16.189], [0.304, 2.152, 19.051], [5.549, 0.463, 17.321], [0.282, 5.3, 22.528], [2.033, 4.005, 22.154], [7.587, 5.584, 16.834], [1.896, 1.624, 16.817], [3.741, 1.333, 18.954], [7.282, 0.048, 22.53], [3.247, 9.485, 17.419], [3.625, 6.94, 18.911], [9.034, 5.259, 20.57], [3.998, 3.816, 18.896], [2.033, 0.008, 20.573], [5.533, 5.259, 20.571], [5.533, 2.534, 20.767], [10.444, 10.023, 15.116], [5.533, 4.005, 22.154], [7.282, 6.67, 21.054], [1.453, 4.207, 17.394], [8.167, 0.853, 14.951], [9.598, 2.476, 16.67], [2.033, 2.533, 20.765], [7.342, 5.486, 14.848], [3.783, 2.858, 22.58], [3.782, 1.419, 21.055], [5.488, 2.337, 18.341], [7.283, 8.107, 22.581], [2.032, 5.259, 20.571], [2.033, 9.255, 22.155], [7.393, 1.816, 18.929], [0.548, 6.732, 18.866], [0.282, 6.669, 21.053], [5.534, 9.255, 22.156], [0.281, 1.419, 21.054], [2.032, 7.785, 20.763], [3.782, 0.049, 22.531], [6.777, 2.417, 12.86], [0.347, 9.432, 18.332], [1.959, 8.245, 18.429], [6.558, 6.635, 18.117], [7.282, 1.419, 21.056], [3.782, 6.67, 21.053], [4.852, 5.526, 18.273], [3.71, 2.458, 9.354], [1.482, 8.63, 13.966], [7.694, 3.996, 13.488], [0.132, 4.901, 15.163], [3.664, 9.895, 12.281], [4.76, 9.929, 18.757], [3.134, 4.145, 12.733], [4.27, 2.596, 16.639], [6.768, 2.481, 11.043], [7.025, 8.468, 15.128], [0.144, 5.704, 13.039], [9.054, 9.601, 19.053]]}, "structure_after_r2SCAN": {"cell_angstrom": [10.5, 10.5, 28.0], "elements": "O Si Si O O O Si O O O O Si O Si Si O Si Si O O O Si Si O O O O O O O O O Si O O O Si Si O O O Si O O O O Si O Si O Si O O O O Si O O Si Si O O Si Si O O Si O Si O O O Hf O O Hf O O Hf O O O Hf Hf Hf O O Hf O O Hf O O Hf O O O Hf O O O O O O Hf Hf O O O O O O O O O O O Hf Hf O O O O O O Hf Hf O O Hf O O Hf Hf Hf O O O O Hf O Hf Hf Hf Li Na Li O O Li Na O Li O Li Li", "tags": "110111100111101011111011101101111001010000000011000001100111110010010000122122112221122122111222111111122111211212221221112122122211222221111221111111111111", "positions_angstrom": [[1.61, 2.664, 9.856], [1.819, 9.253, 9.511], [0.545, 3.571, 9.018], [10.099, 2.402, 13.971], [10.159, 4.309, 10.165], [8.956, 10.724, 12.789], [2.909, 0.884, 12.94], [4.433, 6.752, 5.431], [5.133, 9.379, 5.927], [7.3, 8.532, 12.464], [4.842, 5.403, 9.664], [8.751, 5.036, 10.675], [9.592, 8.187, 13.28], [8.955, 9.348, 7.068], [4.223, 9.227, 11.065], [5.259, 4.156, 5.487], [3.618, 4.365, 15.503], [8.762, 9.193, 12.247], [1.687, 6.152, 12.197], [5.106, 1.817, 10.17], [3.757, 2.258, 12.77], [8.358, 6.497, 8.321], [2.332, 7.078, 11.117], [5.045, 1.402, 14.79], [1.542, 1.145, 12.058], [4.256, 7.725, 7.868], [8.811, 6.464, 9.857], [8.702, 5.22, 12.237], [6.817, 6.023, 8.245], [3.852, 7.692, 11.472], [2.183, 4.115, 14.82], [5.685, 9.691, 10.574], [5.855, 0.53, 9.637], [9.848, 2.943, 8.044], [9.446, 10.3, 8.282], [4.712, 4.086, 14.322], [4.066, 5.213, 5.865], [0.906, 1.352, 10.617], [5.896, 3.523, 7.897], [5.955, 1.586, 5.972], [10.474, 4.151, 5.754], [6.244, 3.152, 6.351], [1.408, 8.662, 8.105], [2.59, 8.597, 5.864], [10.284, 9.016, 6.142], [8.441, 7.936, 7.641], [5.131, 2.613, 13.68], [9.809, 1.462, 10.464], [6.064, 0.06, 6.585], [7.864, 3.404, 6.165], [1.165, 8.214, 6.571], [2.559, 4.74, 5.417], [1.379, 4.453, 7.921], [7.462, 0.854, 9.712], [1.23, 0.224, 9.553], [1.242, 4.994, 6.369], [0.971, 6.608, 6.4], [2.564, 6.462, 9.584], [9.242, 1.049, 14.163], [8.951, 0.235, 9.767], [9.101, 9.393, 10.666], [7.324, 4.264, 10.055], [9.262, 3.897, 6.829], [3.867, 6.323, 8.658], [3.392, 9.519, 9.693], [5.434, 0.229, 8.085], [4.122, 8.143, 6.27], [1.363, 8.373, 10.791], [6.134, 4.733, 8.959], [9.126, 5.378, 7.471], [7.634, 10.082, 6.428], [3.843, 5.244, 7.464], [3.168, 1.098, 16.276], [5.068, 8.378, 20.696], [5.067, 0.601, 20.503], [6.523, 10.792, 15.907], [8.567, 8.377, 20.695], [6.819, 5.891, 22.458], [-0.099, 6.348, 16.962], [7.87, 10.233, 17.3], [8.57, 0.601, 20.503], [-0.183, 3.45, 22.508], [8.567, 4.598, 22.084], [8.62, 3.414, 18.346], [7.7, 7.682, 14.222], [3.316, 5.892, 22.458], [8.566, 3.127, 20.695], [0.29, 3.535, 15.475], [3.317, 8.7, 22.51], [6.817, 3.45, 22.513], [9.56, 9.456, 16.652], [0.848, 8.149, 16.526], [2.495, 0.501, 14.45], [8.569, 9.847, 22.086], [-0.182, 8.7, 22.509], [-0.182, 0.642, 22.46], [3.853, 5.767, 16.282], [1.747, 3.252, 18.438], [8.74, 5.372, 17.79], [6.045, 4.553, 17.599], [8.687, 7.587, 16.218], [-0.148, 2.652, 18.963], [5.125, 0.987, 17.295], [-0.184, 5.892, 22.458], [1.568, 4.597, 22.084], [7.154, 6.084, 16.843], [1.482, 2.151, 16.719], [3.282, 1.885, 18.87], [6.817, 0.64, 22.46], [2.824, 10.018, 17.424], [3.17, 7.478, 18.838], [8.569, 5.851, 20.5], [3.538, 4.364, 18.81], [1.568, 0.6, 20.503], [5.068, 5.852, 20.502], [5.068, 3.127, 20.697], [10.093, 10.503, 15.108], [5.068, 4.598, 22.085], [6.817, 7.263, 20.984], [1.006, 4.728, 17.34], [7.814, 1.288, 14.873], [9.148, 2.998, 16.578], [1.568, 3.126, 20.695], [6.962, 5.971, 14.838], [3.318, 3.451, 22.51], [3.317, 2.011, 20.986], [5.04, 2.874, 18.282], [6.818, 8.699, 22.512], [1.567, 5.851, 20.501], [1.568, 9.847, 22.085], [6.942, 2.362, 18.86], [0.076, 7.288, 18.806], [-0.183, 7.262, 20.983], [5.068, 9.848, 22.086], [-0.184, 2.011, 20.985], [1.567, 8.378, 20.693], [3.317, 0.641, 22.461], [6.436, 2.879, 12.849], [-0.078, 9.973, 18.323], [1.531, 8.78, 18.4], [6.114, 7.167, 18.082], [6.817, 2.012, 20.986], [3.317, 7.263, 20.984], [4.391, 6.063, 18.195], [3.615, 2.537, 9.531], [1.191, 8.922, 14.237], [7.429, 4.424, 13.452], [-0.317, 5.418, 15.135], [3.688, 10.127, 12.3], [4.346, 10.47, 18.732], [2.776, 4.335, 12.662], [3.872, 3.121, 16.554], [6.674, 2.597, 11.072], [6.564, 9.001, 15.121], [-0.138, 6.06, 13.057], [8.615, 10.093, 19.045]]}, "run_times": ["melt and quench of 2 cells with the learned potential PET-MAD, 64 runs (156 atoms): 2,222 to 4,991 s each on 4 vCPUs (AMD EPYC, Intel Xeon).", "r²SCAN relaxation, 127 runs (156 atoms): 95 to 758 s each on 16 vCPUs (AMD EPYC, Intel Xeon).", "HSE06 single point, 4 runs (156 atoms): 324 to 595 s each on 16 vCPUs (AMD EPYC, Intel Xeon)."]}